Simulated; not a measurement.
{"series": "A free film of a compound in the phase polar orthorhombic (Pca2₁) with (100) faces, 2 layers of cations thick, with its lattice free, bare", "what_changes": "the compound", "about": "These values are gathered from the members' own records, and the series may have further members that aren't given here. A pair of members is compared in the methods that have both. The methods disagree on it if two put it in opposite orders, each by more than any stated margin, and it's otherwise too close to tell if one is within that margin. Signs are counted likewise. A percentage is null where the mean size is within the margin. Agreement between methods doesn't show that they're right.", "quantities": [{"quantity": "the film's energy over the compound's usual crystal, in meV per cation", "methods_and_checks": ["Single points, in VASP unless another code is named, on r²SCAN+rVV10 structures that the learned potential PET-MAD searched, at 0 K with static nuclei. One-shot HSE06 is HSE06's energy and levels on r²SCAN+rVV10's orbitals, without self-consistency. r²SCAN+rVV10's bare surface energies, as means over Wulff shapes, against 17 measured on oxides, nearly all by calorimetry on powders: 28% off on average (our mark is 25%), and 7 are too large in size; the changes between them are 79% off (mark 50%), and 37 of 49 go the right way. This missed our marks. The measurements disagree too: monoclinic ZrO2 has 3.45 J/m² by its heat of solution (Radha et al., 2009), and 1.93 by that of adsorbing water (Drazin and Castro, 2015). r²SCAN+rVV10's shifts of the outer atoms, against 18 from diffraction on TiO2, Al2O3, MgO and ZnO: 64% off on average (our mark is 40%), and 12 are too large in size; 16 of 18 have the right sign. This missed our marks. A search with twice the effort, from another seed, found a lower form, by over 0.02 J/m², in 0 of 40 bare films that keep their phase. The largest gain was 0.00 J/m², or 0% of their mean surface energy. The records give the forms so found, but a film with no such start may have missed as much."], "members": [{"member": "HfO2", "note": "It has left its phase, as it was cut. DFT relaxed no start in that phase.", "r²SCAN+rVV10": 933.5, "r²SCAN": 753.1, "PBEsol": 704.7, "LDA": 891.4, "one-shot HSE06": 626.1, "HSE06": 625.4}, {"member": "ZrO2", "note": "It has left its phase, as it was cut. DFT relaxed no start in that phase.", "r²SCAN+rVV10": 853.4, "r²SCAN": 683.7, "PBEsol": 639.3, "LDA": 830.3, "one-shot HSE06": 569.6, "HSE06": 572.4}, {"member": "Hf0.5Zr0.5O2", "note": "It has left its phase, as it was cut. DFT relaxed no start in that phase.", "r²SCAN+rVV10": 888.0, "r²SCAN": 713.0, "PBEsol": 668.0, "LDA": 857.4, "one-shot HSE06": 593.5, "HSE06": 594.6}], "agreement": {"margin": 8.0, "all methods": {"on_each_member's_sign": {"agree": 3, "disagree": 0}, "on_each_pair's_order": {"agree": 3, "disagree": 0}}, "r²SCAN against r²SCAN+rVV10": {"on_each_member's_sign": {"agree": 3, "disagree": 0}, "on_each_pair's_order": {"agree": 3, "disagree": 0}, "mean_difference": -175.0, "mean_absolute_difference_as_percent_of_the_mean_size": 19.6, "mean_absolute_difference_in_changes_between_members_as_percent_of_their_mean_size": 13.4}, "PBEsol against r²SCAN+rVV10": {"on_each_member's_sign": {"agree": 3, "disagree": 0}, "on_each_pair's_order": {"agree": 3, "disagree": 0}, "mean_difference": -221.0, "mean_absolute_difference_as_percent_of_the_mean_size": 24.8, "mean_absolute_difference_in_changes_between_members_as_percent_of_their_mean_size": 18.4}, "LDA against r²SCAN+rVV10": {"on_each_member's_sign": {"agree": 3, "disagree": 0}, "on_each_pair's_order": {"agree": 3, "disagree": 0}, "mean_difference": -31.9, "mean_absolute_difference_as_percent_of_the_mean_size": 3.6, "mean_absolute_difference_in_changes_between_members_as_percent_of_their_mean_size": 23.7}, "one-shot HSE06 against r²SCAN+rVV10": {"on_each_member's_sign": {"agree": 3, "disagree": 0}, "on_each_pair's_order": {"agree": 3, "disagree": 0}, "mean_difference": -295.0, "mean_absolute_difference_as_percent_of_the_mean_size": 33.1, "mean_absolute_difference_in_changes_between_members_as_percent_of_their_mean_size": 29.5}, "HSE06 against r²SCAN+rVV10": {"on_each_member's_sign": {"agree": 3, "disagree": 0}, "on_each_pair's_order": {"agree": 3, "disagree": 0}, "mean_difference": -294.0, "mean_absolute_difference_as_percent_of_the_mean_size": 33.0, "mean_absolute_difference_in_changes_between_members_as_percent_of_their_mean_size": 33.8}}}, {"quantity": "the film's gap, in eV", "methods_and_checks": ["Single points, in VASP unless another code is named, on r²SCAN+rVV10 structures that the learned potential PET-MAD searched, at 0 K with static nuclei. One-shot HSE06 is HSE06's energy and levels on r²SCAN+rVV10's orbitals, without self-consistency. The crystals' ionisation energies in HSE06, one-shot or self-consistent, against 9 from photoemission on oxides and GaN: 7% off on average (our mark is 10%), and 3 are too large in size; the changes between them are 71% off (mark 50%), and 24 of 27 go the right way. This missed our marks. A search with twice the effort, from another seed, found a lower form, by over 0.02 J/m², in 0 of 40 bare films that keep their phase. The largest gain was 0.00 J/m², or 0% of their mean surface energy. The records give the forms so found, but a film with no such start may have missed as much. One-shot gaps are wider than self-consistent ones by 10% in TiO2, 32% in CeO2, and within 5% of them in our other compounds that had both."], "members": [{"member": "HfO2", "note": "It has left its phase, as it was cut. DFT relaxed no start in that phase.", "r²SCAN+rVV10": 5.61, "one-shot HSE06": 6.91, "HSE06": 6.79}, {"member": "ZrO2", "note": "It has left its phase, as it was cut. DFT relaxed no start in that phase.", "r²SCAN+rVV10": 5.08, "one-shot HSE06": 6.34, "HSE06": 6.22}, {"member": "Hf0.5Zr0.5O2", "note": "It has left its phase, as it was cut. DFT relaxed no start in that phase.", "r²SCAN+rVV10": 5.31, "one-shot HSE06": 6.58, "HSE06": 6.47}], "agreement": {"margin": 0.05, "all methods": {"on_each_member's_sign": {"agree": 3, "disagree": 0}, "on_each_pair's_order": {"agree": 3, "disagree": 0}}, "one-shot HSE06 against r²SCAN+rVV10": {"on_each_member's_sign": {"agree": 3, "disagree": 0}, "on_each_pair's_order": {"agree": 3, "disagree": 0}, "mean_difference": 1.28, "mean_absolute_difference_as_percent_of_the_mean_size": 23.9, "mean_absolute_difference_in_changes_between_members_as_percent_of_their_mean_size": 7.5}, "HSE06 against r²SCAN+rVV10": {"on_each_member's_sign": {"agree": 3, "disagree": 0}, "on_each_pair's_order": {"agree": 3, "disagree": 0}, "mean_difference": 1.16, "mean_absolute_difference_as_percent_of_the_mean_size": 21.8, "mean_absolute_difference_in_changes_between_members_as_percent_of_their_mean_size": 7.5}}}, {"quantity": "the mean strain of the free lattice, in per cent", "methods_and_checks": ["Single points, in VASP unless another code is named, on r²SCAN+rVV10 structures that the learned potential PET-MAD searched, at 0 K with static nuclei. One-shot HSE06 is HSE06's energy and levels on r²SCAN+rVV10's orbitals, without self-consistency. It hasn't been checked against measurements. A search with twice the effort, from another seed, found a lower form, by over 0.02 J/m², in 0 of 40 bare films that keep their phase. The largest gain was 0.00 J/m², or 0% of their mean surface energy. The records give the forms so found, but a film with no such start may have missed as much."], "members": [{"member": "HfO2", "note": "It has left its phase, as it was cut. DFT relaxed no start in that phase.", "r²SCAN+rVV10": 0.68}, {"member": "ZrO2", "note": "It has left its phase, as it was cut. DFT relaxed no start in that phase.", "r²SCAN+rVV10": 0.77}, {"member": "Hf0.5Zr0.5O2", "note": "It has left its phase, as it was cut. DFT relaxed no start in that phase.", "r²SCAN+rVV10": 0.73}]}]}